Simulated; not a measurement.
{"formula": "SrAcON", "space_group": "P4/mmm", "property": "relaxed structure and formation energy", "method": {"name": "r²SCAN", "program": "dft", "known_error": "On compounds other than oxides and halides in our tests, it missed measured formation enthalpies by 0.06 eV per atom and volumes by 1.6% on average."}, "notes": ["A learned potential took the relaxation's first steps, and DFT finished it. No distortion of lower symmetry was looked for, except any that an order of spins or orbitals brings, so the crystal may be unstable against one.", "The hull is built from a list of measured and predicted phases of these elements, in the same method. Most of those were relaxed by a learned potential and then loosely by DFT, which in a few left the potential's cell as it was.", "The formation energy is relative to fcc Sr (ferromagnetic in r²SCAN, unlike the real metal; the moments lower that metal by about 8 meV per Sr atom), fcc Ac, O₂ molecules and N₂ molecules.", "Our list of phases has no other structure of this formula, so none was compared.", "Actinium has no stable isotope, so this crystal is radioactive.", "With spin–orbit coupling a gap in r²SCAN is usually too narrow, so it needn't be nearer the real one than the gap without."], "caution": "Some of these results are doubtful; see the notes after them.", "values": {"formation_energy_eV_per_atom": -2.101, "energy_above_hull_meV_per_atom": 32, "cohesive_energy_eV_per_atom": 5.34, "band_gap_eV": 0.34, "gap_is_direct": false, "least_direct_gap_eV": 0.49, "density_g_per_cm3": 7.38, "volume_Å3_per_atom": 19.4, "magnetic_order": "none", "formation_energy_with_spin_orbit_eV_per_atom": -2.101, "band_gap_with_spin_orbit_eV": 0.0, "states_at_fermi_level_with_spin_orbit_per_eV_per_atom": 0.009, "dimensions_of_bonding": 3, "is_polar": false, "nearest_neighbours_Å": {"Ac–O": 2.66, "Sr–N": 2.66}, "neighbours": {"Sr": "2 N at 2.66 Å and 4 O at 2.70 Å [SrN₂O₄ octahedron]", "Ac": "2 O at 2.66 Å and 4 N at 2.70 Å [AcO₂N₄ octahedron]", "O": "2 Ac at 2.66 Å and 4 Sr at 2.70 Å", "N": "2 Sr at 2.66 Å and 4 Ac at 2.70 Å"}, "shortest_distances_of_other_pairs_Å": {"Sr–Ac": 3.79, "Sr–Sr": 3.82, "Ac–Ac": 3.82}, "lowest_mixture_of_other_formulas": [{"formula": "AcN", "space_group": "P6_3mc", "share_of_atoms": 0.5, "formation_energy_eV_per_atom": -1.291, "structure_is_from": "the Materials Project"}, {"formula": "SrO", "space_group": "Fm-3m", "share_of_atoms": 0.5, "formation_energy_eV_per_atom": -2.976, "structure_is_from": "the Materials Project"}], "energy_above_that_mixture_meV_per_atom": 32}, "structure": {"cell": {"a": 3.817, "c": 5.326}, "sites": [["Sr", "1a", 0, 0, 0], ["Ac", "1d", 0.5, 0.5, 0.5], ["O", "1c", 0.5, 0.5, 0], ["N", "1b", 0, 0, 0.5]], "relaxed_in": "r²SCAN", "before_relaxation": {"source": "a calculated one from the Open Quantum Materials Database", "space_group": "P4/mmm", "cell": {"a": 3.794, "c": 5.329}, "sites": [["Sr", "1a", 0, 0, 0], ["Ac", "1d", 0.5, 0.5, 0.5], ["O", "1c", 0.5, 0.5, 0], ["N", "1b", 0, 0, 0.5]]}}, "notes_on_the_results": {"notes": ["The values with spin–orbit coupling rest on a further run, with no atom moved. All the others leave it out. The states at the Fermi level that it has with the coupling are averaged over about 0.1 eV, and the mesh of k-points doesn't resolve so few.", "With a gap as narrow as this crystal's, r²SCAN can put the wrong valley lowest, as it does in Ge.", "Through its 4 O and 2 N, Sr shares edges with 4 Sr and 8 Ac, and corners with 6 Sr (Sr–N/O–Sr 180°). Through its 2 O and 4 N, Ac shares edges with 8 Sr and 4 Ac, and corners with 6 Ac (Ac–O/N–Ac 180°).", "No moments survive from a start with parallel spins.", "The band gap is indirect, from M to Γ. The least direct gap lies at M.", "With spin–orbit coupling it has no gap, as the valence and conduction bands touch.", "In r²SCAN, a gap as narrow as this crystal's is often half the real one, or less."]}, "run_times": {"relaxation_and_ground_state": ["The learned potential PET-MAD, first guess at the structure, which DFT may not use (4 atoms): 15 s on 4 vCPUs (AMD EPYC).", "r²SCAN single point, 6 runs (4 atoms): from 4 s (150 k-points, light settings) to 15 s (108 k-points, spin-polarised) on 4 vCPUs (Intel Xeon), summing to 51 s.", "r²SCAN relaxation (4 atoms, 256 k-points, 6 steps): 36 s on 4 vCPUs (Intel Xeon).", "r²SCAN single point with band energies, 2 runs (4 atoms, 256 k-points): 6 s (bands at 6 k-points) and 13 s (bands at 158 k-points) on 4 vCPUs (Intel Xeon).", "r²SCAN+SOC single point with band energies (4 atoms, 150 k-points, bands at 10 k-points): 27 s on 4 vCPUs (Intel Xeon).", "r²SCAN+SOC single point with density of states (4 atoms, 1,944 k-points): 51 s on 16 vCPUs (Intel Xeon).", "Together these used 23 vCPU-minutes."]}}